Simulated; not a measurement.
{"material": "amorphous Si₅₇Al₂₃B₁₂Ba₈ oxynitride with 48% N", "family": "silicate glasses and oxynitrides", "design": {"base": "Si", "second": "Al", "second_percent": 23, "third": "B", "third_percent": 12, "fourth": "Ba", "fourth_percent": 8, "nitrogen": 48}, "nominal_atomic_percent": {"Al": 9.55, "B": 4.98, "Ba": 3.32, "N": 28.06, "O": 30.4, "Si": 23.68}, "method": "One cell of this glass, which learned potentials quenched from the melt and DFT then relaxed. One cell's values scatter about the glass's. Springs kept the hot anions from pairing. So fast a quench leaves more disorder than a real glass has, and the composition may really crystallise or unmix. VASP then calculated the cells in r²SCAN+rVV10 at one k-point, without spin. A learned potential proposes how the ions follow a strain or a field, and directions in which it slides are pinned. That can leave one cell's modulus a fifth too high. The moduli are Voigt's averages, an upper bound. Neighbours are counted within 1.32 times the cation's usual distance to its three nearest anions, and their means are over the cations. The mean bond length averages each kind of bond's median. The formation energy is from the elements' crystals and molecules, with no correction. The electrons' responses are plain r²SCAN's. The spectrum is of independent electrons on a finer mesh, with the empty bands raised by HSE06's shift. Tauc's line is fitted where α is 30,000 to 200,000 per cm, and no gap is given where it ends well below the cells' lowest transitions. The index is at 633 nm, from ε∞ in a finite field, with that spectrum's dispersion.", "check_against_measurements": {"summary": "Against measurements on dense films and bulk glasses of oxides and oxynitrides, this method's mean error, and its root-mean-square error in a change, were: density 1% low and 5% (45 cases); Young's modulus 18% low and 21% (29 cases); index 1% high and 3% (34 cases); dielectric constant κ 3% low and 37% (76 cases); Tauc gap 13% low and 23% (31 cases, and 1 with no value). Over amorphous materials of all sorts, they were 1% high and 2% for 50 bond lengths, and 1% high and 13% for 53 coordination numbers. No formation energy or thermal conductivity was compared.", "properties": {"density": {"bar": "met", "least_change_taken_as_resolved": "12%"}, "Young's modulus": {"bar": "missed, with an error in a change of 21% (23% among films), against a bar of 11% and 64% for predicting no change", "least_change_taken_as_resolved": "26%"}, "refractive index": {"bar": "missed, with an error in a change of 4.1% among films, against a bar of 3.5% and 19% for predicting no change", "least_change_taken_as_resolved": "7%"}, "dielectric constant κ": {"bar": "missed, with an error in a change of 37% (45% among films), against a bar of 15% and 90% for predicting no change", "least_change_taken_as_resolved": "45%"}, "Tauc gap": {"bar": "missed, with an error in a change of 23%, against a bar of 9% and 39% for predicting no change", "least_change_taken_as_resolved": "26%"}, "mean bond length": {"bar": "missed, with an error in a change of 2.7% among films, against a bar of 2% and 22% for predicting no change", "least_change_taken_as_resolved": "4%"}, "mean coordination number": {"bar": "missed, with an error in a change of 13% (15% among films), against a bar of 10% and 69% for predicting no change", "least_change_taken_as_resolved": "17%"}}}, "caution": "Some of these results are doubtful; see the notes after them.", "atoms_in_the_cell": {"Al": 9, "B": 5, "Ba": 3, "N": 28, "O": 30, "Si": 24}, "density_g_per_cm3": 2.938, "youngs_modulus_gpa": 122.967, "mean_coordination": 4.098, "mean_bond_length_angstrom": 1.855, "formation_energy_ev_per_atom": -2.03, "static_dielectric_constant": 6.854, "refractive_index": 1.762, "tauc_gap_ev": 4.972, "bulk_modulus_gpa": 85.662, "shear_modulus_gpa": 48.768, "electronic_dielectric_constant": 3.036, "hse06_gap_between_levels_at_gamma_ev": 4.576, "failures": [], "structure_from_the_learned_potential": {"cubic_cell_side_angstrom": 10.873, "positions_angstrom": {"Al": [[0.606, 6.581, 0.288], [9.013, 7.936, 9.264], [8.846, 3.677, 1.734], [7.332, 6.262, 7.189], [5.663, 10.684, 6.53], [2.842, 8.791, 6.646], [2.976, 1.021, 10.833], [1.557, 2.559, 2.335], [0.29, 0.039, 0.725]], "B": [[0.081, 6.503, 8.462], [5.653, 0.415, 3.818], [6.852, 7.995, 3.039], [2.059, 3.964, 10.845], [1.35, 0.782, 5.901]], "Ba": [[1.165, 3.712, 7.389], [5.596, 8.776, 9.526], [6.64, 5.03, 3.6]], "N": [[4.198, 6.362, 9.638], [2.076, 7.749, 0.007], [5.629, 7.773, 3.561], [2.123, 1.316, 6.781], [0.405, 0.448, 5.002], [5.618, 6.313, 6.244], [3.688, 8.036, 5.177], [7.2, 10.683, 7.629], [5.344, 3.936, 1.386], [9.079, 0.651, 4.019], [4.921, 1.506, 7.014], [10.327, 7.356, 1.496], [4.336, 1.275, 1.175], [6.371, 1.227, 4.805], [7.947, 4.53, 0.198], [10.507, 4.635, 5.552], [9.322, 9.405, 6.178], [6.342, 9.069, 5.893], [6.519, 0.175, 2.645], [10.043, 6.317, 9.637], [2.348, 2.711, 0.661], [4.49, 9.435, 0.944], [0.084, 2.859, 3.376], [7.71, 7.872, 7.989], [3.16, 3.292, 3.053], [8.122, 7.875, 2.598], [10.525, 6.944, 7.129], [9.432, 5.052, 2.869]], "O": [[8.21, 8.384, 10.754], [0.745, 0.824, 2.297], [3.701, 6.093, 3.092], [1.225, 4.912, 0.443], [3.944, 10.179, 6.993], [10.187, 7.11, 4.37], [1.16, 9.194, 6.567], [5.577, 4.012, 9.554], [10.314, 9.001, 8.708], [0.155, 1.094, 10.181], [4.404, 10.817, 3.579], [7.376, 2.5, 7.017], [1.42, 6.303, 8.741], [5.572, 3.791, 5.587], [7.788, 2.751, 2.857], [8.242, 6.125, 5.707], [2.01, 10.386, 0.534], [3.337, 0.81, 9.171], [9.779, 10.005, 1.208], [2.71, 8.484, 2.581], [7.925, 5.119, 8.392], [3.993, 4.452, 7.596], [3.078, 8.252, 8.279], [2.776, 4.047, 9.656], [9.536, 2.365, 0.85], [3.218, 4.919, 5.293], [10.007, 3.623, 9.445], [8.515, 1.551, 9.303], [9.482, 1.115, 6.848], [1.268, 5.177, 3.455]], "Si": [[8.114, 1.232, 7.762], [4.94, 10.753, 1.892], [4.574, 4.968, 6.198], [9.668, 0.091, 5.579], [7.588, 1.258, 3.457], [5.38, 7.801, 5.404], [4.171, 4.798, 9.188], [2.742, 7.167, 9.413], [10.618, 8.699, 7.133], [7.731, 9.188, 6.92], [9.597, 6.758, 2.892], [9.778, 2.12, 10.156], [10.717, 4.425, 3.924], [9.119, 8.545, 1.208], [10.648, 1.231, 3.587], [3.517, 0.834, 7.583], [6.311, 4.156, 0.1], [9.876, 6.165, 5.722], [4.039, 2.89, 1.622], [8.928, 4.904, 9.62], [3.77, 7.691, 3.507], [2.831, 4.838, 3.688], [6.018, 2.33, 6.142], [2.851, 8.947, 0.983]]}}, "structure_relaxed_by_dft": {"cubic_cell_side_angstrom": 10.843, "positions_angstrom": {"Al": [[0.602, 6.55, 0.285], [8.979, 7.91, 9.249], [8.83, 3.657, 1.725], [7.302, 6.254, 7.166], [5.651, 10.672, 6.512], [2.838, 8.771, 6.639], [2.982, 0.995, 10.81], [1.551, 2.557, 2.327], [0.292, 0.041, 0.709]], "B": [[0.091, 6.489, 8.442], [5.633, 0.396, 3.826], [6.819, 8.012, 3.025], [2.042, 3.931, 10.811], [1.359, 0.774, 5.888]], "Ba": [[1.179, 3.735, 7.351], [5.577, 8.786, 9.483], [6.625, 5.04, 3.577]], "N": [[4.214, 6.321, 9.64], [2.073, 7.714, 0.004], [5.598, 7.767, 3.547], [2.107, 1.332, 6.78], [0.42, 0.432, 4.982], [5.592, 6.309, 6.239], [3.661, 8.009, 5.166], [7.187, 10.668, 7.603], [5.328, 3.93, 1.379], [9.059, 0.641, 4.012], [4.906, 1.519, 6.997], [10.296, 7.347, 1.488], [4.353, 1.264, 1.173], [6.361, 1.232, 4.794], [7.93, 4.51, 0.187], [10.439, 4.619, 5.547], [9.299, 9.373, 6.17], [6.317, 9.06, 5.878], [6.507, 0.135, 2.656], [10.02, 6.293, 9.615], [2.345, 2.68, 0.655], [4.477, 9.384, 0.953], [0.079, 2.847, 3.37], [7.681, 7.858, 7.975], [3.147, 3.284, 3.045], [8.098, 7.883, 2.606], [10.509, 6.932, 7.11], [9.394, 5.038, 2.855]], "O": [[8.17, 8.35, 10.735], [0.742, 0.822, 2.278], [3.69, 6.072, 3.07], [1.202, 4.876, 0.445], [3.939, 10.157, 6.961], [10.179, 7.102, 4.354], [1.165, 9.206, 6.581], [5.558, 3.943, 9.518], [10.289, 8.967, 8.711], [0.169, 1.08, 10.12], [4.375, 10.777, 3.578], [7.361, 2.515, 6.999], [1.432, 6.282, 8.715], [5.547, 3.793, 5.553], [7.761, 2.728, 2.829], [8.206, 6.153, 5.676], [2.006, 10.347, 0.532], [3.347, 0.777, 9.153], [9.739, 9.998, 1.195], [2.669, 8.46, 2.58], [7.907, 5.103, 8.35], [3.975, 4.438, 7.573], [3.113, 8.208, 8.256], [2.76, 4.028, 9.622], [9.54, 2.361, 0.838], [3.19, 4.919, 5.283], [9.987, 3.61, 9.39], [8.48, 1.548, 9.288], [9.472, 1.117, 6.831], [1.25, 5.166, 3.459]], "Si": [[8.097, 1.242, 7.738], [4.925, 10.706, 1.895], [4.553, 4.968, 6.179], [9.655, 0.082, 5.567], [7.567, 1.24, 3.446], [5.353, 7.794, 5.395], [4.164, 4.762, 9.168], [2.758, 7.128, 9.393], [10.594, 8.683, 7.129], [7.706, 9.168, 6.902], [9.582, 6.741, 2.883], [9.767, 2.112, 10.111], [10.67, 4.409, 3.923], [9.087, 8.533, 1.216], [10.624, 1.218, 3.577], [3.51, 0.838, 7.562], [6.296, 4.122, 0.088], [9.843, 6.165, 5.709], [4.03, 2.874, 1.619], [8.906, 4.887, 9.584], [3.74, 7.67, 3.499], [2.814, 4.823, 3.674], [6.001, 2.338, 6.123], [2.837, 8.906, 0.981]]}}, "notes_on_the_results": {"known_limit": "Over the 6 cells of amorphous Si₅₇Al₂₃B₁₂Ba₈ oxynitride with 48% N, 6 of the 30 B atoms have only two neighbours. The learned potential's fast quench often leaves such atoms, so boron's coordination here, and the properties that depend on it, needn't be a real glass's."}, "run_times": ["melt and quench on the learned potential PET-MAD-S 1.6, 6 runs (99 to 104 atoms): 3,962 to 8,612 s each on 4 vCPUs (AMD EPYC, Intel Xeon).", "r²SCAN+rVV10 relaxation in VASP, 6 runs (99 to 104 atoms): 220 to 1,018 s each on 16 vCPUs (AMD EPYC, Intel Xeon).", "r²SCAN response to a field in VASP, 4 runs (99 to 104 atoms): 617 to 1,167 s each on 16 vCPUs (AMD EPYC, Intel Xeon).", "r²SCAN+rVV10 force constants in VASP, 4 runs (99 to 104 atoms): 449 to 673 s each on 16 vCPUs (AMD EPYC, Intel Xeon).", "r²SCAN+rVV10 elastic constants in VASP, 6 runs (99 to 104 atoms): 813 to 1,062 s each on 16 vCPUs (AMD EPYC).", "HSE06 levels in VASP, 4 runs (99 to 104 atoms): 146 to 192 s each on 16 vCPUs (AMD EPYC, Intel Xeon).", "r²SCAN optical spectrum in VASP, 4 runs (99 to 104 atoms): 390 to 629 s each on 16 vCPUs (AMD EPYC, Intel Xeon)."]}